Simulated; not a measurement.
{"formula": "K2CoCl4F2", "space_group": "C2/m", "property": "effective masses", "method": {"name": "r²SCAN+U without spin–orbit coupling or phonons, as the bare bands' conductivity masses, averaged over each edge's carriers at 300 K", "program": "The DFT code and BoltzTraP2 26.3.1"}, "notes": ["A carrier's mass is the harmonic mean over directions.", "The distance to the next band is the least at one k-point, among the states within 0.1 eV of the edge.", "The moments are held in their order, which a real crystal may have lost at 300 K. Another order, even of nearly the same energy, can halve or double a heavy mass.", "Values are capped at 50 mₑ. A heavier mass is only rough, and the interpolation's noise can make it far too light.", "These masses can depend strongly on the U, and with the same U two codes differed by a quarter in one of our tests. Real carriers in such a crystal may hop as small polarons, which are left out.", "The remaining notes are on the crystal's structure and ground state.", "In our tests on five chlorides and bromides, the gap in r²SCAN with a U was up to 1.5 eV too narrow. We have tested no fluoride, whose gap may be several eV too narrow.", "r²SCAN+U can choose the wrong magnetic order, or give one to a crystal that really has none."], "caution": "Some of these results are doubtful; see the notes after them.", "values": {"electron_mass_mₑ": 3.5, "electron_masses_by_direction_mₑ": {"along b": 2.3, "along c": 2.5, "normal to the bc plane": "over 50"}, "electron_density_of_states_mass_mₑ": 4.9, "effective_density_of_conduction_states_at_300_K_per_cm3": 2.7e+20, "distance_to_the_next_conduction_band_of_its_spin_eV": 0.37, "hole_mass_mₑ": 1.5, "hole_masses_by_direction_mₑ": {"along b": 0.99, "along c": 1.1, "normal to the bc plane": 25}, "hole_density_of_states_mass_mₑ": 2.6, "effective_density_of_valence_states_at_300_K_per_cm3": 1e+20, "distance_to_the_next_valence_band_of_its_spin_eV": 0.43}, "structure": {"cell": {"a": 11.107, "b": 6.725, "c": 6.709, "beta": 126.46}, "sites": [["K", "4i", 0.249, 0, 0.7935], ["Co", "2a", 0, 0, 0], ["Cl", "8j", 0.0289, 0.238, 0.2619], ["F", "4i", 0.1965, 0, 0.1431]], "relaxed_in": "r²SCAN+U (U = 2.3 eV on Co)", "starting_structure": "a calculated one from the Alexandria database"}, "ground_state": {"method": "r²SCAN+U", "program": "dft", "energy_above_hull_meV_per_atom": 123, "magnetic_order": "antiferromagnetic"}, "notes_on_the_results": {"notes": ["Electrons: 2.26 mₑ along b, 2.48 along c and 62 normal to the bc plane, with a harmonic mean of 3.48. Their density-of-states mass, with all bands and valleys, is 4.93 mₑ. At the edge's own wavevector, the next band of its spin lies 0.40 eV higher. Among the states within 0.1 eV of the edge, that vertical distance falls to about 0.37 eV.", "The gap of these bands, 0.83 eV, is well under HSE06's, 1.77, but HSE06 can overstate the gaps of such compounds, so either may be the nearer.", "The magnetic cell is twice as large as the crystal's primitive cell. That folds the bands, so the next band can be the same one, brought from another wavevector."], "on_the_method": {"known_error": "We have no test on magnets or on bands as narrow as its electrons', whose masses depend strongly on the functional and the U, and whose real carriers often hop as small polarons."}}, "run_times": {"this_property": ["r²SCAN+U single point with band energies, 5 runs (18 atoms, 96 k-points, spin-polarised): from 35 s (bands at 76 k-points) to 2.4 min (bands at 261 k-points) on 16 vCPUs, summing to 6.4 min.", "BoltzTraP2, band interpolation and Boltzmann transport (18 atoms, 8 bands, 598 irreducible k-points): 7 s on 4 vCPUs (AMD EPYC).", "Together these used 1.7 vCPU-hours."]}}